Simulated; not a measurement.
{"formula": "HfZrCuSi4", "space_group": "Cmcm", "property": "surface energy and work function", "of": {"face": "(0 0 1)", "termination": "HfZrCuSi4, with HfZrCuSi4 at 1.83 Å beneath it as cut"}, "method": {"name": "r²SCAN on a slab", "program": "dft", "known_error": "In our r²SCAN tests, work functions were 0.2 eV too low on average and up to 0.7 (37 faces of 16 crystals), and five elements' mean surface energies within 21% of measurement; compounds' are untested."}, "notes": ["The surface stress is rough: in our test on one face of a metal, it went from 0.8 to 1.9 N/m with the mesh and the thickness.", "The cut breaks 10.0 Hf–Si (2.69 to 2.81 Å), 10.0 Zr–Si (2.75 to 2.80 Å), 8.3 Si–Si (2.41 to 2.60 Å), 3.3 Cu–Cu (2.60 Å), 3.3 Cu–Si (2.38 Å), 3.3 Zr–Cu (3.04 Å) and 1.7 Hf–Hf (3.53 Å) bonds per nm², for the two new faces together.", "The slab is bare and stoichiometric. A learned potential (PET-OMat) chose its cut and starting positions, from which r²SCAN relaxed it. A reconstruction may have been missed, and no other thickness was tried.", "The values leave out spin–orbit coupling."], "structure": {"cell": {"a": 3.676, "b": 32.714, "c": 3.666}, "sites": [["Hf", "4c", 0, 0.0461, 0.25], ["Zr", "4c", 0, 0.3242, 0.25], ["Cu", "4c", 0, 0.75, 0.25], ["Si", "4c", 0, 0.2038, 0.25], ["Si", "4c", 0, 0.476, 0.25], ["Si", "4c", 0, 0.6111, 0.25], ["Si", "4c", 0, 0.8887, 0.25]], "relaxed_in": "r²SCAN", "starting_structure": "a calculated one, made by putting other elements into a structure from the Materials Project or the Crystallography Open Database and relaxing it with the learned potential PET-OMat", "slab": {"atoms": 42, "thickness_A": 11.0, "surface_cell": {"a": 3.68, "b": 16.46, "gamma": 83.6}}}, "values": {"surface_energy_J_per_m2": 1.84, "work_function_eV": 4.38, "tensile_surface_stress_averaged_over_directions_N_per_m": 1.2, "outer_atoms_move_out_from_slab_middle_A": {"Hf": -0.09, "Zr": -0.09, "Cu": -0.04, "Si": {"least": -0.18, "greatest": 0.12}}}, "ground_state": {"method": "r²SCAN", "program": "dft", "energy_above_hull_meV_per_atom": 7, "magnetic_order": "none"}, "run_times": {"this_property": ["The learned potential PET-OMat, first guess at the structure, which DFT may not use (14 atoms): 8 s on 4 vCPUs (Intel Xeon).", "The learned potential PET-OMat, screening and relaxations of candidate slabs, 4 runs (at most 112 atoms): from 33 s (1 face) to 4.8 min (15 faces) on 16 vCPUs (AMD EPYC), summing to 7.3 min.", "r²SCAN relaxation in a fixed cell (14 atoms, 100 k-points, cell with vacuum, 4 steps): 24 s on 4 vCPUs (Intel Xeon 6975P-C).", "r²SCAN relaxation in a fixed cell, 2 runs (42 atoms, 30 k-points, cell with vacuum, 6 steps): 97 s to 1.7 min each on 16 vCPUs (Intel Xeon).", "r²SCAN single point (14 atoms, 225 k-points, cell with vacuum): 86 s on 4 vCPUs (Intel Xeon Platinum 8124M).", "r²SCAN single point (14 atoms, 900 k-points): 3 s on one H100 GPU.", "r²SCAN single point, 4 runs: from 18 s (14 atoms, 1,080 k-points) to 2.0 min (42 atoms, 60 k-points, cell with vacuum) on 16 vCPUs, summing to 4.0 min.", "Together these used 4.0 vCPU-hours and 3 s of an H100.", "These runs were for 3 cuts of its faces together."]}}